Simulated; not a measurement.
{"formula": "Cs3RuF6", "space_group": "C2/m", "property": "Mössbauer parameters", "of": {"nucleus": "99Ru"}, "method": {"name": "r²SCAN", "program": "dft", "known_error": "In our tests its isomer shifts missed 11 measured ones by 0.06 mm/s on average, of a range of 1.9."}, "notes": ["The parameters are for atoms at rest. Velocities are for the γ ray of 89.4 keV. The coupling is eQVzz, for the excited level's tabulated quadrupole moment Q of +231 mb (Stone, IAEA, INDC(NDS)-0833, 2021).", "The hyperfine field rests on the calculated magnetic order, leaves out its orbital and dipolar parts, which can be as large, and isn't given as a value. In our tests on two oxides, with parallel spins, it was 0.9 and 2.9 times the measured one.", "The isomer shift is against Ru metal, from the density at the nucleus by a straight line that is fitted to the measured shifts of 11 sites. Four of those are complex ions, which we calculated in salts of our own choice. We haven't compared this nucleus's calculated couplings with measured ones.", "The gradients are those of the magnetic state, whose order, uneven filling of the orbitals or slight distortion can give a site a gradient or an asymmetry that the structure's symmetry forbids.", "The gradient at Ru depends on how its open d shell is filled, which spin–orbit coupling, left out here, can change. In our tests on four salts of Fe with nearly degenerate d orbitals, the splittings were mostly 1.6 to 3 times too large.", "The remaining notes are on the crystal's structure and ground state.", "r²SCAN can choose the wrong magnetic order, or give one to a crystal that really has none."], "caution": "The crystal's structure or ground state is in some doubt; see the notes after the results.", "values": {"sites": {"Ru": {"isomer_shift_mm_per_s": -0.76, "quadrupole_coupling_mm_per_s": 1.52, "Vzz_1e21_V_per_m2": 19.6, "asymmetry": 0.62, "Vzz_axis": "at 50° to its shortest bond (to F)", "contact_hyperfine_field_T": null}}}, "structure": {"cell": {"a": 11.371, "b": 6.531, "c": 6.947, "beta": 123.33}, "sites": [["Cs", "2a", 0, 0, 0], ["Cs", "4i", 0.2379, 0, 0.7309], ["Ru", "2d", 0, 0.5, 0.5], ["F", "4i", 0.3, 0, 0.2295], ["F", "8j", 0.0447, 0.2825, 0.3441]], "relaxed_in": "r²SCAN", "starting_structure": "a calculated one from the Alexandria database"}, "ground_state": {"method": "r²SCAN", "program": "dft", "energy_above_hull_meV_per_atom": 13, "magnetic_order": "ferromagnetic", "kind_of_order_is_decided_in_this_method": false}, "notes_on_the_results": {"notes": ["At Ru the calculation gives a contact hyperfine field of −24.6 T, counted as positive along the crystal's net spin moment.", "By Löwdin's projections, Ru's d orbitals hold 6.25 electrons, and dxy + dx²−y² − (dxz + dyz)/2 − dz² is +0.59, with z along the axis of Vzz. These counts move charge from anions to cations, so they compare only between sites with like neighbours, and to about 0.03 electron. A positive imbalance makes Vzz more positive, but uneven p orbitals, which aren't counted, often outweigh it.", "The remaining notes are on the crystal's structure and ground state.", "Learned potentials relaxed some other structures of this formula and put them higher, and DFT didn't calculate them, so one may still be lower.", "The magnetic order is undecided, since the lowest states are too close to rank with confidence.", "Without a U, the gap in r²SCAN of a compound with moments on an open d shell can be several times too narrow.", "The ground state leaves out spin–orbit coupling, which is strong on Ru, and can change or remove the moments, and with them the order and any gap."]}, "run_times": {"this_property": ["r²SCAN single point with electric field gradients (10 atoms, 196 k-points, spin-polarised): 29 s on 16 vCPUs (Intel Xeon).", "r²SCAN single point (10 atoms, 196 k-points, spin-polarised): 32 s on 16 vCPUs (Intel Xeon).", "Together these used 16 vCPU-minutes."]}}